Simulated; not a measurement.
{"formula": "Y3Rh", "space_group": "Pnma", "property": "dilute substitutional solute", "of": {"solute": "S"}, "method": {"name": "r²SCAN supercell, relaxed in a fixed cell and corrected for its strain", "program": "dft", "known_error": "In pure non-magnetic metals, plain r²SCAN missed 22 measured heats of solution by 0.13 eV on average and up to 0.5, 32 changes of volume by 0.6 Å³ and up to 3.8, with transition metals' the worst, and 18 bindings with a vacancy by 0.07 eV and up to 0.2, and all three heats at saturation were 0.3 to 0.7 eV too high; no compound was checked; no magnet was checked in this functional."}, "notes": ["One atom of S took the place of one of Rh or Y in a ferromagnetic supercell of 48 atoms that repeats every 9.6 Å, and the atoms were relaxed in the fixed cell. Each of three unlike sites was calculated.", "An element's sites are numbered in the order in which the structure lists them."], "caution": "The crystal's structure or ground state is in some doubt; see the notes after the results.", "structure": {"cell": {"a": 7.149, "b": 9.6, "c": 6.356}, "sites": [["Y", "4c", 0.0392, 0.25, 0.1407], ["Y", "8d", 0.1726, 0.0652, 0.6749], ["Rh", "4c", 0.3807, 0.25, 0.9435]], "relaxed_in": "r²SCAN", "starting_structure": "a calculated one from the Materials Project"}, "values": {"replaces": "Rh", "heat_of_solution_from_its_element_eV": -3.98, "chemical_potential_of_the_replaced_atom_for_that_heat_from_its_element_eV": -2.08, "heat_of_solution_at_saturation_eV": 0.57, "change_of_volume_Å3_per_solute_atom": 2.0}, "ground_state": {"method": "r²SCAN", "program": "dft", "energy_above_hull_meV_per_atom": 0, "magnetic_order": "ferromagnetic"}, "notes_on_the_results": {"notes": ["Its heat of solution on Rh is −3.98 eV, counted from orthorhombic S₈ (space group Fddd), so dissolving it gives off heat. That is for the growth of the host that favours the solute most, with a chemical potential, counted from the element at 0 K, of −2.08 eV for Rh, in equilibrium with elemental Y. The heat would be −1.19 eV on Y1 and −1.09 eV on Y2, in the growth that favours each. So those differences needn't be site preferences. The S prefers the site of Rh to that of Y1 by 2.85 eV where the host is grown poorest in Rh, and the site of Rh to that of Y1 by 2.63 eV where it is poorest in Y. At saturation the heat on Rh is 0.57 eV, with chemical potentials, counted from the elements at 0 K, of −4.55 eV for S and −2.08 eV for Rh, in equilibrium with elemental Y and solid Y₆S₅ from Alexandria. That heat depends on how stable solid Y₆S₅ really is, for which only a predicted structure was used. The higher the heat at saturation, the less dissolves.", "With the S on Rh, relaxing moves the nearest atoms: 6 Y by between 0.01 Å inwards and 0.12 Å outwards. The S ends 0.11 Å off the site, and as nearest neighbours has 6 Y at 2.76 to 2.95 Å. By the cell's stress and the host's bulk modulus, each atom of S would swell the crystal by 2.0 Å³, or 7% of a mean atom's volume. The S has next to no moment. It changes the crystal's net moment by +0.30 μB.", "On Y1 the S would change the volume by −7.3 Å³, ends 1.45 Å off the site, and has 2 Rh at 2.60 to 2.78 Å and 4 Y at 2.71 to 3.09 Å. On Y2 it would change the volume by −8.0 Å³, ends 1.20 Å off the site, and has 1 Rh at 2.57 Å and 4 Y at 2.76 to 3.02 Å.", "No site between the atoms was calculated. Each cell was relaxed again after the S had been pushed 0.3 Å off its place, so that no symmetry could hold it. That gained no more than 0.02 eV. A lower form may still have been missed. Zero-point motion and the entropy of vibrations are left out.", "The remaining notes are on the crystal's structure and ground state.", "DFT often gives a metal weak moments that the real one lacks, so this one's may not be real."]}, "run_times": {"this_property": ["Choice of a supercell: 2 s on 16 vCPUs (AMD EPYC).", "r²SCAN single point, 7 runs (spin-polarised): from 5.6 min (16 atoms, 360 k-points) to 18 min (48 atoms, 120 k-points) on 16 vCPUs (AMD EPYC), summing to 79 min.", "r²SCAN relaxation in a fixed cell, 9 runs (48 atoms, 18 k-points, spin-polarised): from 3.7 min (4 steps) to 9.6 min (15 steps) on 16 vCPUs (AMD EPYC), summing to 52 min.", "Together these used 35 vCPU-hours.", "Its runs, timed or not, include those on the perfect crystal, but not any shared ones behind its elements' energies and its competing phases."]}}